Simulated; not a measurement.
{"formula": "MgZr6Zn23", "space_group": "Fm-3m", "property": "relaxed structure and formation energy", "method": {"name": "r²SCAN", "program": "dft", "known_error": "On alloys and other crystals with few anions or none in our tests, it missed measured formation enthalpies by 0.05 eV per atom and volumes by 1.5% on average. Its competing phases and elements may have used any of our builds. Put on one zero, their energies agreed within 0.13 meV per atom in nine of ten, but about one magnetic run in fifty ended in another state."}, "notes": ["A learned potential took the relaxation's first steps, and DFT finished it. No distortion of lower symmetry was looked for, except any that an order of spins or orbitals brings, so the crystal may be unstable against one.", "The hull is built from a list of measured and predicted phases of these elements, in the same method. Most of those were relaxed by a learned potential and then loosely by DFT, which in a few left the potential's cell as it was.", "In our tests the cohesive energies of 22 transition metals missed by 0.4 eV per atom on average, and a compound carries its elements' errors in proportion.", "The states at the Fermi level are averaged over about 0.1 eV.", "A label such as Zn1 counts that element's sites, in the structure's order.", "The formation energy is relative to hcp Mg, ω-Zr (lower in r²SCAN than its usual form) and hcp Zn.", "Our list of phases has no other structure of this formula, so none was compared."], "values": {"formation_energy_eV_per_atom": -0.291, "energy_above_hull_meV_per_atom": 0, "cohesive_energy_eV_per_atom": 2.61, "band_gap_eV": 0.0, "states_at_fermi_level_per_eV_per_atom": 0.25, "unenhanced_sommerfeld_coefficient_mJ_per_K2_per_mol_of_atoms": 0.6, "density_g_per_cm3": 7.28, "volume_Å3_per_atom": 15.79, "magnetic_order": "none", "dimensions_of_bonding": 3, "is_polar": false, "nearest_neighbours_Å": {"Zn–Zn": 2.54, "Zr–Zn": 2.76, "Mg–Zn": 2.82}, "neighbours": {"Mg": "8 Zn at 2.82 Å [cube]", "Zr": "13 Zn at 2.76 to 3.11 Å", "Zn1": "6 Zr at 2.76 Å and 8 Zn at 3.32 Å", "Zn2": "8 Zn (4 at 2.54 and 4 at 2.63 Å) and 4 Zr at 3.11 Å", "Zn3": "9 Zn (3 at 2.63, 3 at 2.67 and 3 at 3.26 Å), 1 Mg at 2.82 Å and 3 Zr at 2.92 Å", "Zn4": "10 Zn (3 at 2.54, 3 at 2.67 and 4 at 3.32 Å) and 3 Zr at 2.84 Å"}, "shortest_distances_of_other_pairs_Å": {"Mg–Zr": 3.42, "Zr–Zr": 3.91}, "lowest_mixture_of_other_formulas": [{"formula": "ZrZn4", "space_group": "Fm-3m", "share_of_atoms": 0.667, "formation_energy_eV_per_atom": -0.284, "structure_is_by_analogy": true}, {"formula": "MgZrZn4", "space_group": "P6/mmm", "share_of_atoms": 0.2, "formation_energy_eV_per_atom": -0.294, "structure_is_by_analogy": true}, {"formula": "ZrZn3", "space_group": "P6_3/mmc", "share_of_atoms": 0.133, "formation_energy_eV_per_atom": -0.322, "structure_is_from": "the Materials Project"}], "energy_above_that_mixture_meV_per_atom": 0}, "structure": {"cell": {"a": 12.373}, "sites": [["Mg", "4a", 0, 0, 0], ["Zr", "24e", 0.2765, 0, 0], ["Zn", "4b", 0.5, 0.5, 0.5], ["Zn", "24d", 0, 0.25, 0.25], ["Zn", "32f", 0.1318, 0.1318, 0.1318], ["Zn", "32f", 0.345, 0.345, 0.345]], "relaxed_in": "r²SCAN", "before_relaxation": {"source": "a guess, made by putting other elements into another crystal's structure, and relaxing or resizing it with learned potentials", "space_group": "Fm-3m", "cell": {"a": 12.358}, "sites": [["Mg", "4a", 0, 0, 0], ["Zr", "24e", 0.2814, 0, 0], ["Zn", "4b", 0.5, 0.5, 0.5], ["Zn", "24d", 0, 0.25, 0.25], ["Zn", "32f", 0.128, 0.128, 0.128], ["Zn", "32f", 0.341, 0.341, 0.341]]}}, "notes_on_the_results": {"notes": ["The relaxed crystal is itself among the listed phases, one built by analogy with a form of Zr₆Zn₂₃Ge.", "No lower state came from starting with parallel or opposed spins."]}, "run_times": {"relaxation_and_ground_state": ["The learned potential PET-MAD, first guess at the structure, which DFT may not use (30 atoms): 8 s on 4 vCPUs (AMD EPYC).", "r²SCAN single point, 5 runs (30 atoms): from 16 s (4×4×4 k-mesh, light settings) to 30 s (4×4×4 k-mesh, spin-polarised, light settings) on 4 vCPUs (Intel Xeon), summing to 2.0 min.", "r²SCAN single point, 6 runs: from 10 s (30 atoms, 4×4×4 k-mesh, spin-polarised, light settings) to 29 s (60 atoms, 32 k-points, spin-polarised, light settings) on 16 vCPUs, summing to 2.0 min.", "r²SCAN relaxation (30 atoms, 5×5×5 k-mesh, 6 steps): 13 s on 16 vCPUs (Intel Xeon).", "r²SCAN single point with band energies, 3 runs (30 atoms, 5×5×5 k-mesh): from 10 s (bands at 5 k-points) to 23 s (bands at 72 k-points) on 16 vCPUs (Intel Xeon), summing to 53 s.", "Together these used 58 vCPU-minutes."]}}